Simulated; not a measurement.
{"formula": "ScGa", "space_group": "Cmcm", "property": "phonon spectrum", "method": {"name": "harmonic phonons by finite displacements in r²SCAN", "program": "The DFT code for the forces and phonopy 4.13 for the interpolation, with our own scripts for the force constants and sums", "known_error": "In our tests on crystals that r²SCAN makes magnetic metals, the highest optical frequency at Γ, without any longitudinal shift, was typically 4% from the measured one and at worst 19% (12 crystals), but it gave a stable ferromagnet (hcp Co) a large imaginary mode in two programs."}, "notes": ["The force constants are from frozen waves at 12 distinct wavevectors, on a superlattice that is at least 11 Å across.", "The electrons are smeared by 0.15 eV, which weakens any anomaly that comes from the Fermi surface.", "The sums over the modes are given whether or not the crystal survives to each temperature, and leave out anharmonicity, thermal expansion, the electrons' part and the spins' part.", "The k-points can move a metal's low modes far: in our tests a denser mesh raised one by half in one metal, and made a large imaginary one real in another.", "The spectrum is that of this magnetic state, and weak moments that the real metal lacks could hide an instability.", "An instability that the Fermi surface causes between the calculated wavevectors could be missed, as could a weak one to a uniform strain.", "The Debye temperature is that of a Debye spectrum with the same mean frequency, and can lie far from the usual one, which rests on the sound waves.", "The dispersion's lines are in the reciprocal axes of the conventional cell, and run from Γ up to the wave that doubles the primitive cell. A point with * is interpolated, which is least sure for the lowest branches, and can make a real mode imaginary.", "Wavevectors q are in the reciprocal axes of the conventional cell. After ≡ comes the shortest equivalent one."], "caution": "The crystal's structure or ground state is in some doubt; see the notes after the results.", "values": {"has_imaginary_modes": false, "highest_frequency_cm-1": 248, "optical_frequencies_at_gamma_cm-1": [111, 163, 169, 195, 196, 206, 212, 226, 241], "frequencies_at_zone_boundary_cm-1": {"q = (1, 0, 0) ≡ (0, 1, 0)": [67, 68, 108, 132, 147, 175, 187, 197, 203, 204, 225, 237], "q = (1/2, 1/2, 0)": [85, 130, 139, 149, 170, 183, 184, 190, 201, 204, 215, 220], "q = (1/2, 1/2, 1/2)": [98, 98, 117, 117, 139, 139, 184, 184, 211, 211, 243, 243], "q = (1, 0, 1/2) ≡ (0, 1, 1/2)": [107, 107, 132, 132, 172, 172, 195, 195, 215, 215, 222, 222], "q = (0, 0, 1/2)": [115, 115, 132, 132, 161, 161, 177, 177, 188, 188, 231, 231]}, "dispersion_cm-1": {"(ζ, 0, 0)": {"ζ = 0": [0, 0, 0, 111, 163, 169, 195, 196, 206, 212, 226, 241], "ζ = 1/4*": [61, 84, 94, 128, 172, 175, 183, 191, 206, 220, 221, 231], "ζ = 1/2": [93, 129, 130, 149, 169, 183, 184, 188, 203, 211, 215, 217], "ζ = 3/4*": [98, 104, 108, 136, 161, 177, 187, 192, 204, 204, 219, 230], "ζ = 1": [67, 68, 108, 132, 147, 175, 187, 197, 203, 204, 225, 237]}, "(0, ζ, 0)": {"ζ = 0": [0, 0, 0, 111, 163, 169, 195, 196, 206, 212, 226, 241], "ζ = 1/4*": [25, 26, 49, 110, 161, 166, 195, 197, 204, 215, 224, 241], "ζ = 1/2": [47, 48, 93, 110, 156, 162, 195, 199, 202, 215, 220, 239], "ζ = 3/4*": [62, 62, 109, 122, 150, 165, 196, 198, 203, 205, 224, 238], "ζ = 1": [67, 68, 108, 132, 147, 175, 187, 197, 203, 204, 225, 237]}, "(0, 0, ζ)": {"ζ = 0": [0, 0, 0, 111, 163, 169, 195, 196, 206, 212, 226, 241], "ζ = 1/8*": [35, 40, 54, 114, 160, 166, 191, 198, 204, 211, 228, 238], "ζ = 1/4*": [66, 80, 103, 121, 155, 156, 182, 196, 202, 207, 231, 232], "ζ = 3/8*": [92, 115, 129, 136, 146, 155, 172, 188, 198, 199, 227, 233], "ζ = 1/2": [115, 115, 132, 132, 161, 161, 177, 177, 188, 188, 231, 231]}}, "density_of_states": {"bin_width_cm-1": 20, "percent_of_modes": [0, 0, 1, 3, 7, 12, 10, 7, 14, 15, 17, 12, 3]}, "mean_frequency_cm-1": 167, "mean_frequency_by_element_cm-1": {"Sc": 179, "Ga": 154}, "debye_temperature_of_the_mean_frequency_K": 320, "widest_gap_cm-1": 0, "zero_point_energy_meV_per_atom": 31.0, "vibrational_free_energy_meV_per_atom": {"50 K": 31, "100 K": 28, "200 K": 10, "298 K": -19, "600 K": -149, "1000 K": -382}, "vibrational_entropy_J_per_K_mol_atoms": {"50 K": 2.4, "100 K": 9.9, "200 K": 23.3, "298 K": 32.4, "600 K": 49.3, "1000 K": 61.9}, "isochoric_heat_capacity_J_per_K_mol_atoms": {"50 K": 6.1, "100 K": 15.7, "200 K": 22.0, "298 K": 23.5, "600 K": 24.6, "1000 K": 24.8}, "isochoric_specific_heat_at_298_K_J_per_g_K": 0.411, "mean_on_site_force_constant_N_per_m": {"Sc": 89, "Ga": 109}, "rms_displacement_along_one_axis_at_298_K_Å": {"Sc": 0.086, "Ga": 0.084}, "rms_displacement_along_one_axis_at_0_K_Å": {"Sc": 0.048, "Ga": 0.042}, "rms_displacement_by_axis_at_298_K_Å": {"Sc": {"a": 0.086, "b": 0.081, "c": 0.09}, "Ga": {"a": 0.09, "b": 0.083, "c": 0.078}}}, "structure": {"cell": {"a": 4.039, "b": 10.174, "c": 3.876}, "sites": [["Sc", "4c", 0, 0.1381, 0.25], ["Ga", "4c", 0, 0.4199, 0.25]], "relaxed_in": "r²SCAN", "starting_structure": "a measured one from the Crystallography Open Database"}, "ground_state": {"method": "r²SCAN", "program": "dft", "energy_above_hull_meV_per_atom": 0, "magnetic_order": "ferromagnetic", "kind_of_order_is_decided_in_this_method": false}, "notes_on_the_results": {"notes": ["The zone's boundary is listed only where a wave doubles the cell. The softest mode there has 66% of its kinetic energy on Ga and 34% on Sc, and moves the atoms mostly along c. Ga moves furthest.", "The spectrum has no gap wider than 6 cm⁻¹.", "The forces are those of its calculated ferromagnetic order at 0 K.", "The remaining notes are on the crystal's structure and ground state.", "Learned potentials relaxed some other structures of this formula and put them higher, and DFT didn't calculate them, so one may still be lower.", "The magnetic order is undecided, since the lowest states are too close to rank with confidence. DFT often gives a metal weak moments that the real one lacks, so this one's may not be real."]}, "run_times": {"this_property": ["r²SCAN single point, 43 runs (spin-polarised): from 23 s (4 atoms, 2,048 k-points) to 6.1 min (16 atoms, 512 k-points) on 16 vCPUs (AMD EPYC), summing to 2.5 h.", "phonopy, phonon spectrum and thermal properties from given force constants (4 atoms): 2 s on 4 vCPUs (AMD EPYC).", "phonopy, phonon density of states from given force constants (4 atoms): 1 s on 4 vCPUs (AMD EPYC).", "phonopy, phonon dispersion from given force constants (4 atoms): 1 s on 4 vCPUs (AMD EPYC).", "Together these used 40 vCPU-hours."]}}